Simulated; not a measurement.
{"formula": "Sr5Ga2Bi", "space_group": "I4/mcm", "property": "magnetic moments under pressure", "method": {"name": "r²SCAN, from cells of slightly less and more volume with the shape and atoms relaxed, at 0 K", "program": "dft", "known_error": "In our tests of r²SCAN on three strongly magnetic metals, the net moment's fall with pressure was within 12% of the measured one in two of them, but three times too small in YFe₂, and in 29 crystals whose d ln m/d ln V was 1 or more, another meta-GGA found no magnetic order in half, and typically differed by a factor of two in the rest."}, "notes": ["The values leave out spin–orbit coupling."], "caution": "The crystal's structure or ground state is in some doubt; see the notes after the results.", "values": {"log_moment_slope_with_log_volume": -0.12, "hydrostatic_bulk_modulus_GPa": 27.2}, "structure": {"cell": {"a": 8.565, "c": 15.651}, "sites": [["Sr", "4c", 0, 0, 0], ["Sr", "16l", 0.1747, 0.6747, 0.1386], ["Ga", "8h", 0.3924, 0.8924, 0], ["Bi", "4a", 0, 0, 0.25]], "relaxed_in": "r²SCAN", "starting_structure": "a calculated one from the Alexandria database"}, "ground_state": {"method": "r²SCAN", "program": "dft", "energy_above_hull_meV_per_atom": 0, "magnetic_order": "ferromagnetic", "kind_of_order_is_decided_in_this_method": false}, "notes_on_the_results": {"notes": ["With 2% less and more volume (steps of 0.02 in ln V), and the shape and atoms relaxed, in the same magnetic order, the pressure changes by +0.57 and −0.52 GPa, which is a bulk modulus of 27.2 GPa. Each 1% of volume changes a by 0.29% and c by 0.43%.", "The integral of the spin density's size, which is 0.30 μB per atom, changes by +0.19% when squeezed and by −0.29% when stretched, so d ln m/d ln V is −0.12. The net moment changes by +0.008 and −0.010 μB per formula unit.", "The remaining notes are on the crystal's structure and ground state.", "DFT often gives a metal weak moments that the real one lacks, so this one's may not be real."]}, "run_times": {"this_property": ["r²SCAN relaxation in a fixed cell, 5 runs (16 atoms, 200 k-points, spin-polarised): from 21 s (2 steps) to 55 s (3 steps) on 16 vCPUs (AMD EPYC), summing to 3.5 min."]}}